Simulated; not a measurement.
{"formula": "Fe3V5O16", "space_group": "P2", "property": "magnetic moments under pressure", "method": {"name": "r²SCAN+U (U = 2.5 eV on Fe and 1 eV on V), from cells of slightly less and more volume with the shape and atoms relaxed, at 0 K", "program": "dft", "known_error": "In our tests of r²SCAN on three strongly magnetic metals, the net moment's fall with pressure was within 12% of the measured one in two of them, but three times too small in YFe₂, and in 29 crystals whose d ln m/d ln V was 1 or more, another meta-GGA found no magnetic order in half, and typically differed by a factor of two in the rest."}, "notes": ["The remaining notes are on the crystal's structure and ground state.", "r²SCAN+U can choose the wrong magnetic order, or give one to a crystal that really has none."], "caution": "Some of these results are doubtful; see the notes after them.", "structure": {"cell": {"a": 4.483, "b": 10.978, "c": 4.831, "beta": 90.35}, "sites": [["Fe", "1a", 0, 0, 0], ["Fe", "1b", 0, 0.3261, 0.5], ["Fe", "1c", 0.5, 0.7475, 0], ["V", "1a", 0, 0.5004, 0], ["V", "1b", 0, 0.8203, 0.5], ["V", "1c", 0.5, 0.252, 0], ["V", "1d", 0.5, 0.0745, 0.5], ["V", "1d", 0.5, 0.5738, 0.5], ["O", "2e", 0.2127, 0.8547, 0.8145], ["O", "2e", 0.2294, 0.4789, 0.3369], ["O", "2e", 0.2396, 0.3524, 0.8493], ["O", "2e", 0.2455, 0.9753, 0.3448], ["O", "2e", 0.2602, 0.7246, 0.3481], ["O", "2e", 0.2706, 0.5971, 0.8358], ["O", "2e", 0.2807, 0.2209, 0.3137], ["O", "2e", 0.2801, 0.1088, 0.8131]], "relaxed_in": "r²SCAN+U (U = 2.5 eV on Fe and 1 eV on V)", "starting_structure": "a calculated one from the Alexandria database"}, "values": {"hydrostatic_bulk_modulus_GPa": 208}, "ground_state": {"method": "r²SCAN+U", "program": "dft", "energy_above_hull_meV_per_atom": 34, "magnetic_order": "ferrimagnetic"}, "notes_on_the_results": {"notes": ["With 2% less and more volume (steps of 0.02 in ln V), and the shape and atoms relaxed, in the same magnetic order, the pressure changes by +4.37 and −3.94 GPa, which is a bulk modulus of 208 GPa. Each 1% of volume changes a by 0.32%, b by 0.43% and c by 0.25%, and the angles too.", "The integral of the spin density's size, which is 0.70 μB per atom, changes by −0.43% when squeezed and by +0.42% when stretched, so d ln m/d ln V is 0.21. The net moment doesn't change.", "Its elastic constants didn't settle whether the structure is mechanically stable, and these results are for it with its symmetry kept.", "The remaining notes are on the crystal's structure and ground state.", "The crystal comes out as a metal with its U, which suits insulators: a U favours moments, and an order of charges or orbitals that would open a gap can be missed."]}, "run_times": {"this_property": ["r²SCAN+U relaxation in a fixed cell, 7 runs (24 atoms, 360 k-points, spin-polarised): from 2.1 min (2 steps) to 4.8 min (6 steps) on 16 vCPUs (AMD EPYC), summing to 24 min."]}}